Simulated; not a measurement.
{"formula": "Pd3CuAu12", "space_group": "P4/mmm", "property": "optical response and colour of a metal", "method": {"name": "r²SCAN", "program": "dft", "known_error": "In our tests on 21 metals, its reflectance near 633 nm missed the measured one by 4 percentage points in the median, but by 19 to 28 in copper, TiN and AuAl₂, and in an earlier test by 38 in VN."}, "notes": ["The spectrum is that of independent particles, without local fields or spin–orbit coupling. The free electrons' damping isn't calculated, but taken as 0.1 eV. The transitions between bands are smeared by 0.1 eV, and their lifetimes, which would smooth peaks and dips, are left out.", "A reflectance is a flat surface's at normal incidence, and the colour is that of its mirror reflection in daylight. They and ε are means over polarisations. The film is free-standing and has that mean ε, and the sunlight is AM1.5G. The sphere is far smaller than the wavelength, and a value for a range is a mean over photon energy.", "r²SCAN puts the filled d bands of Au too high, so any transitions from them begin too low, in a true metal by some tenths of an eV.", "The lowest plasmon is taken as the first energy at which ε₁ rises through zero with an ε₂ under 2, or under 5 if that zero is sharp. The strongest peak of energy loss can lie far higher. Over 8 eV ε₁ often grazes zero, so the plasmon can be many eV wide, and another zero could have counted. Its energy hasn't been tested against measurement."], "values": {"unscreened_plasma_energy_of_free_electrons_eV": 7.12, "polarisation_of_plasmon_and_onset": "none, as they are those of the mean ε", "lowest_plasmon_eV": 23.66, "interband_onset_eV": null, "reflectance_percent": {"450 nm": 53, "550 nm": 54, "633 nm": 61, "650 nm": 63}, "permittivity_at_633_nm": {"ε1": -7.6, "ε2": 12}, "interband_ε2": {"0.5 eV": 24, "0.75 eV": 12, "1 eV": 11, "1.25 eV": 14, "1.5 eV": 14, "2 eV": 11, "3 eV": 10, "5 eV": 5.1}, "plasmonic_quality_−ε1/ε2_at_633_nm": 0.63, "colour_CIELAB": {"L*": 79, "a*": 5, "b*": 2, "C*": 5}, "sunlight_absorbed_by_an_opaque_piece_percent": 31, "daylight_through_a_10_nm_film_percent": 34, "width_of_hyperbolic_range_eV": 0.0, "absorption_of_a_small_sphere_in_water_um2_per_um3": {"400 to 700 nm": 22, "700 to 1350 nm": 4.9}, "mean_interband_ε2_from_800_to_2500_nm": 14}, "structure": {"cell": {"a": 4.061, "c": 16.161}, "sites": [["Pd", "1a", 0, 0, 0], ["Pd", "2g", 0, 0, 0.2524], ["Cu", "1b", 0, 0, 0.5], ["Au", "1c", 0.5, 0.5, 0], ["Au", "1d", 0.5, 0.5, 0.5], ["Au", "2h", 0.5, 0.5, 0.2525], ["Au", "4i", 0, 0.5, 0.1262], ["Au", "4i", 0, 0.5, 0.3788]], "relaxed_in": "r²SCAN", "starting_structure": "a calculated one from the Alexandria database"}, "ground_state": {"method": "r²SCAN", "program": "dft", "energy_above_hull_meV_per_atom": 9, "magnetic_order": "none"}, "notes_on_the_results": {"notes": ["The mean ε₁ first rises through zero at 5.48 eV, but with an ε₂ of 4.7 that is too damped to count as a plasmon. With such a loss a zero counts only if its width is under a fifth of its energy, and this one's width is more than that energy. The lowest zero that is sharp, or has little loss, is the plasmon at 23.66 eV.", "Up to 8 eV, the mean ε₂ of the transitions between bands has a local peak of 15 at 1.4 eV. It is already over 1 at 0.3 eV, the lowest energy that is looked at, so no onset is given. A clear window, in which it stays under 1 just above the plasmon, is looked for only where the plasmon lies under 5 eV.", "The absorption of a small sphere of it in water has no strong, clear peak between 0.5 and 5 eV, but rises to 76 μm² per μm³ by 5 eV. The sphere's plasmon needs ε₁ near −3.5 and a small ε₂."]}, "run_times": {"this_property": ["r²SCAN single point with independent-particle optics (16 atoms, 256 k-points, 128-point k-mesh for the optics, 248 bands, k·p interpolation between the k-points): 3.7 min on 4 vCPUs (AMD EPYC)."]}}